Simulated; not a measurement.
{"material": "amorphous SiO₂/largely crystalline HfO₂ with an oxide layer of 75% Sc and 25% Ge", "family": "dipole layers between amorphous silica and largely crystalline hafnia", "design": {"dopant": "Ge", "codopant": "Sc", "share": 75}, "added_cations_1e14_per_cm2": {"Ge": 1.81, "Sc": 5.44}, "method": "Learned potentials made this structure. NEP89 quenched the two films, and PET-MAD relaxed them, and then, with every mass set to 25 u, melted the middle of the stack at 5000 K, held it at 3200 K for 4.5 ps, cooled it to 1400 K in 9 ps and then to 100 K, and relaxed it. r²SCAN at 500 eV (PAW, Γ point, dipole correction) then relaxed it for up to 12 steps, towards 0.12 eV/Å. Atoms tagged 0 stayed where the potentials put them, and those tagged 2 moved as one body. The undoped stacks' and crystalline oxides' values were calculated beforehand in the DFT code, with the same PAW files. A threshold shift is the vacuum step of a blank, which is the same stack with a layer of HfO₂, less this stack's.", "check_against_measurements": "This method missed its check: for six elements, differences between mean shifts were 0.32 V off, where 0.25 was allowed and predicting no change gives 0.44. That supports a large change's direction, and not its size. The other quantities are unchecked. No measured shift was compared for Ge. Measured with Sc alone, in other stacks: −0.05 V for a whole film of its oxide, with fixed charge taken out (Adachi et al., ECS Transactions 11(4), 157, 2007).", "limits": "There is no silicon channel, gate metal or fixed charge, and the layer was put at the interface by hand. The potentials have no explicit long-range electrostatics. PET-MAD's energies favour large dipoles more than r²SCAN's do, so it probably exaggerates differences between layers. The slab's free faces can set its gap. The melt's height is fixed by an assumed volume for each oxide, which the added thickness mostly repeats.", "note": "This is one small glass. Its step scatters from glass to glass by 0.6 to 1.2 V, depending on the layer, so only the mean of many is a prediction. A state's shares are as the DFT code divides it among the atoms, and another division would give other shares.", "zero_of_the_shifts": "The blank only adds HfO₂ to HfO₂, which should shift nothing, yet its vacuum step lies 0.26 ± 0.05 V from that of the stack with no layer, for an unknown cause. So the zero of these shifts is unsure by about that much, and those from the blank were mostly more negative than the measured ones. This layer's mean shift is negative from the blank and positive from the stack with no layer, so the calculation doesn't show which way it moves a threshold.", "threshold_shift_of_all_cells_V": {"mean": -0.05, "standard_error": 0.074, "cells": 128, "mean_from_the_stack_with_no_layer": 0.215}, "r2SCAN": {"vacuum_step_hafnia_less_silica_eV": -1.992, "slab_gap_eV": 3.715, "highest_filled_state_shares": {"O": 0.94, "Si": 0.0, "Hf": 0.06, "Sc": 0.01, "Ge": 0.0}, "lowest_empty_state_shares": {"O": 0.43, "Si": 0.0, "Hf": 0.55, "Sc": 0.0, "Ge": 0.01}, "threshold_shift_V": 1.076, "largest_force_left_eV_per_angstrom": 0.082, "dopants": {"Ge": {"effective_coordination_number": 3.97, "oxygen_bond_angstrom": 1.757, "share_of_its_oxygens_on_Si": 0.0, "share_of_its_oxygens_on_Hf": 0.75}, "Sc": {"effective_coordination_number": 4.51, "oxygen_bond_angstrom": 2.057, "share_of_its_oxygens_on_Si": 0.55, "share_of_its_oxygens_on_Hf": 0.59}}, "Si_O_Si_bridges": 41, "oxygens_on_one_Si": 14, "O_O_bonds": 0}, "structure_from_the_learned_potentials": {"cell_angstrom": [10.5, 10.5, 29.0], "elements": "O O O O O O O O O O Si O O Si O Si O Si Si Si O O Si O Si Si O O O O O O O O O Si Si Si Si O O O O Si Si Si Si O O O O O O Si O Si Si Si O Si Si O O O Si O O O O O O O O O Hf O O Hf O O O O Hf Hf O Hf Hf O O O O O O O Hf Hf Hf O O O Hf O O O O Hf O O O O O Hf Hf O O O O Hf O O O Hf Hf O O Hf Hf O O O Hf O Hf O O Hf Hf O Hf O Hf O O O O O Sc O Sc O O O O O O Sc O O O O Sc Ge Ge Sc Sc", "tags": "111111010110011001101100110001111110100000001100101011010100010101000000212212122222111121121111122112211112221212222211212122112222211111212211111111111111111111111", "positions_angstrom": [[3.458, 2.823, 10.482], [2.235, 4.543, 12.044], [10.161, 10.239, 10.934], [1.754, 0.452, 9.386], [3.001, 7.982, 14.083], [9.186, 9.221, 13.135], [4.453, 9.65, 6.796], [7.986, 0.754, 11.887], [8.537, 1.467, 6.347], [8.022, 7.162, 10.564], [3.57, 4.338, 11.097], [7.376, 3.233, 5.034], [0.946, 4.693, 7.036], [6.535, 0.098, 12.085], [5.692, 0.264, 10.7], [6.876, 3.673, 8.958], [5.668, 2.308, 6.559], [9.385, 0.074, 12.312], [2.116, 1.938, 10.059], [7.638, 4.477, 6.075], [7.511, 4.689, 10.018], [6.977, 2.114, 9.407], [7.037, 1.801, 5.82], [3.736, 7.984, 8.855], [1.306, 1.114, 12.992], [0.197, 10.363, 9.441], [4.227, 7.091, 6.448], [0.634, 2.072, 6.628], [2.06, 8.692, 6.93], [1.68, 10.038, 13.263], [4.688, 4.356, 12.296], [3.704, 5.532, 10.001], [10.194, 1.164, 13.223], [1.44, 1.697, 11.486], [10.286, 3.486, 16.216], [10.15, 5.696, 7.06], [3.877, 7.174, 15.157], [1.544, 3.213, 7.366], [5.978, 0.838, 9.207], [6.539, 0.26, 5.443], [0.088, 8.867, 8.762], [5.784, 6.479, 8.425], [7.687, 3.846, 7.573], [4.573, 2.698, 7.685], [6.812, 7.487, 11.631], [4.634, 6.794, 9.546], [0.469, 8.68, 7.18], [9.09, 5.178, 5.935], [5.388, 7.24, 10.898], [5.279, 3.87, 8.6], [9.835, 5.311, 11.132], [10.352, 9.984, 6.404], [5.963, 0.865, 13.433], [6.208, 2.057, 14.53], [9.738, 0.863, 8.534], [1.49, 8.463, 13.67], [5.798, 6.813, 6.818], [8.778, 5.761, 10.039], [4.536, 1.378, 8.641], [9.944, 0.983, 6.934], [3.575, 8.362, 7.266], [7.048, 6.588, 12.992], [6.461, 5.6, 5.989], [2.18, 2.137, 13.849], [6.073, 9.755, 6.659], [6.77, 3.354, 17.93], [9.519, 5.755, 8.553], [6.605, 8.215, 6.507], [3.15, 3.108, 7.025], [6.627, 10.364, 8.075], [1.504, 2.949, 8.953], [10.481, 7.232, 6.663], [4.65, 1.365, 22.148], [9.487, 5.697, 14.212], [1.147, 8.086, 23.538], [1.145, 9.34, 21.955], [9.698, 6.25, 17.022], [6.396, 5.502, 22.437], [4.957, 3.154, 14.524], [1.15, 6.614, 22.15], [6.396, 4.127, 23.908], [8.143, 9.342, 21.955], [9.897, 5.503, 22.438], [4.649, 2.834, 23.539], [1.297, 1.775, 17.91], [1.194, 1.829, 19.878], [8.284, 10.098, 19.645], [10.196, 0.026, 20.335], [8.146, 6.617, 22.148], [6.083, 2.42, 20.212], [5.166, 8.046, 15.575], [1.15, 4.089, 21.958], [4.336, 5.699, 14.607], [4.83, 7.73, 18.594], [4.463, 3.706, 19.86], [0.677, 8.187, 20.098], [3.049, 3.93, 13.917], [2.899, 1.687, 23.965], [2.896, 4.128, 23.916], [8.465, 4.921, 18.747], [7.881, 3.372, 19.939], [9.892, 1.688, 23.965], [2.899, 6.938, 23.966], [6.319, 5.027, 20.146], [6.098, 1.599, 16.098], [6.195, 1.341, 18.319], [10.201, 3.352, 19.793], [6.396, 9.378, 23.913], [8.147, 1.37, 22.139], [4.647, 6.617, 22.146], [2.708, 8.116, 19.958], [9.894, 0.252, 22.438], [4.265, 9.462, 19.835], [6.396, 6.936, 23.965], [9.897, 6.938, 23.964], [4.653, 9.341, 21.953], [4.644, 4.09, 21.957], [2.896, 0.252, 22.438], [10.073, 6.485, 20.394], [8.125, 8.345, 15.911], [1.146, 1.365, 22.155], [3.135, 6.507, 18.606], [4.648, 8.086, 23.537], [1.564, 4.732, 17.765], [2.897, 9.379, 23.907], [8.147, 2.836, 23.534], [5.979, 8.743, 17.209], [4.813, 10.208, 18.007], [8.147, 4.094, 21.952], [6.402, 1.685, 23.962], [8.146, 8.087, 23.539], [9.895, 4.13, 23.909], [6.399, 0.25, 22.437], [2.794, 0.216, 20.3], [4.577, 4.979, 18.022], [10.41, 5.223, 18.889], [6.611, 5.422, 18.039], [2.729, 2.844, 20.261], [1.147, 2.838, 23.542], [1.137, 7.014, 18.487], [2.898, 5.5, 22.442], [9.892, 9.379, 23.91], [7.303, 7.375, 18.158], [4.391, 2.326, 18.251], [7.408, 3.153, 14.215], [9.612, 8.71, 18.674], [8.688, 4.318, 15.39], [6.667, 8.994, 12.253], [4.778, 3.355, 16.652], [6.287, 10.276, 20.219], [0.935, 7.503, 12.504], [7.393, 10.085, 17.813], [8.208, 1.502, 19.185], [6.871, 5.21, 15.974], [2.936, 6.906, 16.48], [1.008, 6.332, 15.955], [2.868, 3.33, 15.999], [3.165, 5.42, 20.254], [1.598, 5.187, 14.476], [0.509, 8.058, 14.974], [0.524, 5.608, 12.629], [1.364, 3.166, 16.875], [8.86, 7.762, 17.37], [6.056, 4.98, 13.798], [8.862, 7.66, 14.153]]}, "structure_after_r2SCAN": {"cell_angstrom": [10.5, 10.5, 29.0], "elements": "O O O O O O O O O O Si O O Si O Si O Si Si Si O O Si O Si Si O O O O O O O O O Si Si Si Si O O O O Si Si Si Si O O O O O O Si O Si Si Si O Si Si O O O Si O O O O O O O O O Hf O O Hf O O O O Hf Hf O Hf Hf O O O O O O O Hf Hf Hf O O O Hf O O O O Hf O O O O O Hf Hf O O O O Hf O O O Hf Hf O O Hf Hf O O O Hf O Hf O O Hf Hf O Hf O Hf O O O O O Sc O Sc O O O O O O Sc O O O O Sc Ge Ge Sc Sc", "tags": "111111010110011001101100110001111110100000001100101011010100010101000000212212122222111121121111122112211112221212222211212122112222211111212211111111111111111111111", "positions_angstrom": [[3.481, 2.769, 10.437], [2.282, 4.49, 11.952], [10.215, 10.203, 10.922], [1.765, 0.441, 9.355], [3.063, 7.946, 13.939], [9.181, 9.208, 13.085], [4.453, 9.65, 6.796], [8.01, 0.709, 11.792], [8.537, 1.467, 6.347], [8.012, 7.173, 10.486], [3.61, 4.297, 11.0], [7.376, 3.233, 5.034], [0.946, 4.693, 7.036], [6.565, 0.048, 12.022], [5.686, 0.23, 10.672], [6.876, 3.673, 8.958], [5.668, 2.308, 6.559], [9.402, 0.049, 12.266], [2.12, 1.918, 10.031], [7.638, 4.477, 6.075], [7.506, 4.686, 10.02], [6.971, 2.116, 9.415], [7.037, 1.801, 5.82], [3.736, 7.984, 8.855], [1.317, 1.086, 12.941], [0.209, 10.36, 9.422], [4.227, 7.091, 6.448], [0.634, 2.072, 6.628], [2.06, 8.692, 6.93], [1.711, 10.011, 13.183], [4.754, 4.31, 12.167], [3.682, 5.513, 9.928], [10.205, 1.129, 13.192], [1.42, 1.707, 11.449], [10.383, 3.472, 16.1], [10.15, 5.696, 7.06], [3.955, 7.122, 14.992], [1.544, 3.213, 7.366], [5.978, 0.838, 9.207], [6.539, 0.26, 5.443], [0.088, 8.867, 8.762], [5.784, 6.479, 8.425], [7.687, 3.846, 7.573], [4.573, 2.698, 7.685], [6.819, 7.46, 11.57], [4.622, 6.783, 9.527], [0.469, 8.68, 7.18], [9.09, 5.178, 5.935], [5.373, 7.185, 10.897], [5.279, 3.87, 8.6], [9.807, 5.317, 11.122], [10.352, 9.984, 6.404], [6.015, 0.816, 13.364], [6.304, 2.03, 14.405], [9.738, 0.863, 8.534], [1.539, 8.432, 13.572], [5.798, 6.813, 6.818], [8.767, 5.763, 10.015], [4.536, 1.378, 8.641], [9.944, 0.983, 6.934], [3.575, 8.362, 7.266], [7.123, 6.55, 12.906], [6.461, 5.6, 5.989], [2.198, 2.102, 13.798], [6.073, 9.755, 6.659], [6.857, 3.339, 17.802], [9.519, 5.755, 8.553], [6.605, 8.215, 6.507], [3.15, 3.108, 7.025], [6.627, 10.364, 8.075], [1.504, 2.949, 8.953], [10.481, 7.232, 6.663], [4.735, 1.33, 21.952], [9.584, 5.634, 14.127], [1.233, 8.051, 23.342], [1.23, 9.305, 21.758], [9.772, 6.201, 16.87], [6.482, 5.467, 22.241], [5.052, 3.116, 14.392], [1.235, 6.58, 21.954], [6.481, 4.092, 23.711], [8.229, 9.307, 21.759], [9.982, 5.468, 22.241], [4.735, 2.8, 23.343], [1.414, 1.724, 17.727], [1.292, 1.757, 19.686], [8.381, 10.061, 19.452], [10.288, 0.008, 20.141], [8.232, 6.582, 21.951], [6.176, 2.376, 20.047], [5.255, 7.982, 15.405], [1.236, 4.054, 21.762], [4.416, 5.647, 14.454], [4.939, 7.682, 18.42], [4.539, 3.649, 19.686], [0.779, 8.121, 19.903], [3.118, 3.881, 13.803], [2.984, 1.652, 23.769], [2.982, 4.093, 23.72], [8.551, 4.894, 18.599], [7.972, 3.316, 19.751], [9.978, 1.653, 23.769], [2.984, 6.903, 23.769], [6.399, 4.993, 19.991], [6.225, 1.582, 15.97], [6.295, 1.3, 18.143], [10.284, 3.287, 19.622], [6.482, 9.343, 23.717], [8.233, 1.335, 21.943], [4.733, 6.582, 21.95], [2.803, 8.069, 19.764], [9.98, 0.217, 22.242], [4.362, 9.412, 19.637], [6.481, 6.901, 23.768], [9.982, 6.903, 23.767], [4.739, 9.306, 21.756], [4.73, 4.055, 21.76], [2.982, 0.217, 22.241], [10.163, 6.433, 20.208], [8.184, 8.274, 15.757], [1.232, 1.33, 21.958], [3.236, 6.461, 18.429], [4.734, 8.051, 23.341], [1.673, 4.677, 17.617], [2.983, 9.344, 23.71], [8.233, 2.801, 23.338], [6.081, 8.697, 17.022], [4.92, 10.16, 17.823], [8.233, 4.059, 21.756], [6.487, 1.65, 23.766], [8.232, 8.052, 23.342], [9.981, 4.095, 23.713], [6.485, 0.215, 22.241], [2.881, 0.159, 20.101], [4.668, 4.941, 17.864], [10.498, 5.155, 18.713], [6.694, 5.409, 17.921], [2.816, 2.78, 20.102], [1.233, 2.803, 23.346], [1.226, 6.956, 18.301], [2.984, 5.465, 22.246], [9.978, 9.344, 23.714], [7.408, 7.343, 18.02], [4.493, 2.286, 18.075], [7.498, 3.118, 14.067], [9.72, 8.671, 18.489], [8.769, 4.27, 15.285], [6.677, 8.952, 12.2], [4.899, 3.352, 16.502], [6.387, 10.234, 20.034], [0.93, 7.473, 12.431], [7.493, 10.03, 17.636], [8.299, 1.455, 18.988], [6.939, 5.155, 15.845], [3.028, 6.853, 16.322], [1.089, 6.291, 15.832], [2.984, 3.319, 15.861], [3.246, 5.373, 20.074], [1.69, 5.159, 14.36], [0.584, 8.024, 14.886], [0.589, 5.558, 12.538], [1.477, 3.125, 16.714], [8.951, 7.719, 17.206], [6.138, 4.923, 13.658], [8.936, 7.582, 14.013]]}, "run_times": ["melt and quench of 2 cells with the learned potential PET-MAD, 64 runs (165 atoms): 1,991 to 5,880 s each on 4 vCPUs (AMD EPYC, Intel Xeon).", "r²SCAN relaxation, 128 runs (165 atoms): 129 to 1,307 s each on 16 vCPUs (AMD EPYC, Intel Xeon).", "HSE06 single point, 4 runs (165 atoms): 437 to 1,139 s each on 16 vCPUs (AMD EPYC, Intel Xeon)."]}